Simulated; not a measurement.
{"formula": "LaZn3Al", "space_group": "Cmme", "property": "electric field gradients and quadrupole couplings", "method": {"name": "r²SCAN", "program": "dft", "known_error": "In our tests on 74 crystals, 83 quadrupole couplings of various elements lay typically 10% from the measured ones, and within 25% four times in five, though small ones can be far off."}, "notes": ["The gradients are for atoms at rest. Vzz is the tensor's principal value of largest size. A coupling is the size of eQVzz/h, for the isotope's tabulated quadrupole moment Q (Stone, IAEA, INDC(NDS)-0833, 2021). A site's number counts its element's sites in the structure's order."], "caution": "Some of these results are doubtful; see the notes after them.", "structure": {"cell": {"a": 6.064, "b": 10.702, "c": 6.039}, "sites": [["La", "4g", 0, 0.25, 0.2504], ["Zn", "4a", 0.25, 0, 0], ["Zn", "8m", 0, 0.1333, 0.7548], ["Al", "4b", 0.25, 0, 0.5]], "relaxed_in": "r²SCAN", "starting_structure": "a guess, made by putting other elements into another crystal's structure, and relaxing or resizing it with learned potentials"}, "values": {"sites": {"La": {"Vzz_1e21_V_per_m2": 6.22, "asymmetry": 0.02, "isotope": "139La", "quadrupole_coupling_size_MHz": 31.0, "highest_NQR_line_MHz": 6.63}, "Zn1": {"Vzz_1e21_V_per_m2": -2.41, "asymmetry": 0.09, "isotope": "67Zn", "quadrupole_coupling_size_MHz": 7.1, "highest_NQR_line_MHz": 2.13}, "Zn2": {"Vzz_1e21_V_per_m2": 0.84, "asymmetry": 0.1, "isotope": "67Zn", "quadrupole_coupling_size_MHz": 2.47, "highest_NQR_line_MHz": 0.738}, "Al": {"Vzz_1e21_V_per_m2": -1.94, "asymmetry": 0.02, "Vzz_axis": "along b", "isotope": "27Al", "quadrupole_coupling_size_MHz": 6.89, "highest_NQR_line_MHz": 2.07}}}, "ground_state": {"method": "r²SCAN", "program": "dft", "energy_above_hull_meV_per_atom": 1, "magnetic_order": "none"}, "notes_on_the_results": {"notes": ["By Löwdin's projections, Al's p orbital along the axis of Vzz holds 1.09 electrons, and the two across it 0.94 each on average. These counts move charge from anions to cations, so they compare only between sites with like neighbours, and to about 0.03 electron. In our tests an imbalance of under 0.2 electron followed the gradient poorly.", "At La, Zn1 and Zn2, a coarser mesh of k-points may change the gradient by up to a quarter, or by 0.04 × 10²¹ V/m² where it is small.", "The remaining notes are on the crystal's structure and ground state.", "Learned potentials relaxed some other structures of this formula and put them higher, and DFT didn't calculate them, so one may still be lower."]}, "run_times": {"this_property": ["r²SCAN single point with electric field gradients, 2 runs (10 atoms): 11 s (972 k-points) and 18 s (2,000 k-points) on 16 vCPUs.", "r²SCAN single point (10 atoms, 448 k-points): 45 s on 4 vCPUs (Intel Xeon).", "Together these used 11 vCPU-minutes."]}}